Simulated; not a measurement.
{"material": "amorphous La₃₉Hf₂₅Si₂₄Zr₁₂ oxide", "family": "amorphous high-κ oxides", "design": {"base": "La", "second": "Zr", "second_percent": 12, "third": "Si", "third_percent": 24, "fourth": "Hf", "fourth_percent": 25, "nitrogen": 0}, "nominal_atomic_percent": {"Hf": 8.91, "La": 13.9, "O": 64.35, "Si": 8.56, "Zr": 4.28}, "method": "The learned potential PET-MAD-S 1.6 cooled 6 melts of about 101 atoms (starting temperature 4200 to 4500 K) at 92 to 98 K/ps, with its pressure corrected to DFT's, to 45% of their starting temperature, and then to 300 K in a few ps. r²SCAN+rVV10 then relaxed each glass's atoms and volume at 0 K. Springs kept the hot anions from pairing. So fast a quench leaves more disorder than a real glass has, and the composition may really crystallise or unmix. VASP then calculated the cells in r²SCAN+rVV10 at one k-point, without spin. A cell counts as relaxed if no force is over 0.15 eV/Å. A learned potential proposes how the ions follow a strain or a field, and directions in which it slides are pinned. That can leave one cell's modulus a fifth too high. The moduli are Voigt's averages, an upper bound. Neighbours are counted within 1.32 times the cation's usual distance to its three nearest anions, and their means are over the cations. The mean bond length averages each kind of bond's median. The formation energy is from the elements' crystals and molecules, whose runs had their own cutoff and k-meshes, with no correction. The electrons' responses are plain r²SCAN's. The spectrum is of independent electrons on a finer mesh, with the empty bands raised by HSE06's shift. Tauc's line is fitted where α is 30,000 to 200,000 per cm, and no gap is given where it ends well below the cells' lowest transitions. The index is at 633 nm, from ε∞ in a finite field, with that spectrum's dispersion.", "check_against_measurements": {"summary": "Against measurements on dense films and bulk glasses of oxides and oxynitrides, this method's mean error, and its root-mean-square error in a change, were: density 1% low and 5% (45 cases); Young's modulus 18% low and 21% (29 cases); index 1% high and 3% (34 cases); dielectric constant κ 3% low and 37% (76 cases); Tauc gap 13% low and 23% (31 cases, and 1 with no value). Over amorphous materials of all sorts, they were 1% high and 2% for 50 bond lengths, and 1% high and 13% for 53 coordination numbers. No formation energy or thermal conductivity was compared.", "properties": {"density": {"bar": "met", "least_change_taken_as_resolved": "12%"}, "Young's modulus": {"bar": "missed, with an error in a change of 21% (23% among films), against a bar of 11% and 64% for predicting no change", "least_change_taken_as_resolved": "26%"}, "refractive index": {"bar": "missed, with an error in a change of 4.1% among films, against a bar of 3.5% and 19% for predicting no change", "least_change_taken_as_resolved": "7%"}, "dielectric constant κ": {"bar": "missed, with an error in a change of 37% (45% among films), against a bar of 15% and 90% for predicting no change", "least_change_taken_as_resolved": "57%"}, "Tauc gap": {"bar": "missed, with an error in a change of 23%, against a bar of 9% and 39% for predicting no change", "least_change_taken_as_resolved": "26%"}, "mean bond length": {"bar": "missed, with an error in a change of 2.7% among films, against a bar of 2% and 22% for predicting no change", "least_change_taken_as_resolved": "4%"}, "mean coordination number": {"bar": "missed, with an error in a change of 13% (15% among films), against a bar of 10% and 69% for predicting no change", "least_change_taken_as_resolved": "17%"}}}, "known_limit": "In the comparison with measurements, five of nine films with much La or Zr had a calculated κ of 1.6 to 1.8 times the measured one, though two of LaLuO₃ had a third too little. So a rise in κ that comes from adding either may not be real.", "density_g_per_cm3": {"mean": 6.08, "standard_error": 0.036, "cells": 6}, "youngs_modulus_gpa": {"mean": 92.728, "standard_error": 5.308, "cells": 6}, "refractive_index": {"mean": 1.946, "standard_error": 0.007, "cells": 4}, "static_dielectric_constant": {"mean": 17.133, "standard_error": 0.442, "cells": 4}, "tauc_gap_ev": {"mean": 5.657, "standard_error": 0.064, "cells": 4}, "mean_coordination": {"mean": 6.005, "standard_error": 0.063, "cells": 6}, "mean_bond_length_angstrom": {"mean": 2.211, "standard_error": 0.007, "cells": 6}, "formation_energy_ev_per_atom": {"mean": -3.584, "standard_error": 0.005, "cells": 6}, "reuss_lower_bound_on_youngs_modulus_gpa": 78.791, "neighbours": {"Hf": {"O": {"number": 6.167, "median_distance_angstrom": 2.09}}, "La": {"O": {"number": 7.155, "median_distance_angstrom": 2.509}}, "O": {"Hf": {"number": 0.854, "median_distance_angstrom": 2.09}, "La": {"number": 1.541, "median_distance_angstrom": 2.509}, "Si": {"number": 0.533, "median_distance_angstrom": 1.632}, "Zr": {"number": 0.397, "median_distance_angstrom": 2.095}}, "Si": {"O": {"number": 4.0, "median_distance_angstrom": 1.632}}, "Zr": {"O": {"number": 5.962, "median_distance_angstrom": 2.095}}}, "spectrum": {"note": "Near and below the gap it includes the defect states that so fast a quench leaves.", "photon_energy_ev": [4.7, 5.2, 5.7, 6.2, 6.7, 7.2, 7.7, 8.2, 8.7], "epsilon_2": [0.0, 0.001, 0.049, 0.407, 1.507, 2.933, 3.6, 3.926, 4.06]}, "notes_on_the_results": {"remarks": ["HSE06's highest filled and lowest empty levels at Γ, which may be a defect's, lie 5.11, 5.36, 5.35, 5.57 eV apart in the cells. It puts the six levels on each side of the gap 1.19 eV further apart, on average, than r²SCAN does.", "Tauc's line is fitted to the cells' mean r²SCAN spectrum of independent electrons, raised by that much, where α is 30,000 to 200,000 cm⁻¹. α first reaches 10,000 cm⁻¹ at 5.85 eV and 100,000 cm⁻¹ at 6.45 eV.", "The cells' own indices are 1.952, 1.963, 1.940, 1.930, and those cells' mean density is 6.039 g/cm³."]}, "run_times": ["melt and quench on the learned potential PET-MAD-S 1.6 (with VASP's single points, to correct its pressure), 6 runs (101 atoms): 7,155 to 10,515 s each on 4 vCPUs (AMD EPYC).", "r²SCAN+rVV10 relaxation in VASP, 6 runs (101 atoms): 324 to 1,004 s each on 16 vCPUs (AMD EPYC, Intel Xeon).", "r²SCAN response to a field in VASP, 4 runs (101 atoms): 1,954 to 3,930 s each on 16 vCPUs (AMD EPYC, Intel Xeon).", "r²SCAN+rVV10 force constants in VASP, 4 runs (101 atoms): 825 to 1,465 s each on 16 vCPUs (AMD EPYC, Intel Xeon).", "r²SCAN+rVV10 elastic constants in VASP, 6 runs (101 atoms): 1,250 to 3,007 s each on 16 vCPUs (AMD EPYC, Intel Xeon).", "HSE06 levels in VASP, 4 runs (101 atoms): 216 to 500 s each on 16 vCPUs (AMD EPYC).", "r²SCAN optical spectrum in VASP, 4 runs (101 atoms): 936 to 1,452 s each on 16 vCPUs (AMD EPYC)."]}